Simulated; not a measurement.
{"subject": "A step of wet etching: the Si–O bond of Si(CH₃)(OH)₂–OSi(OH)₃, attacked in water by HF₂⁻, with 3 further water molecules", "context": "The cluster is a free molecule that stands for one site of a low-k organosilicate, with no lattice to hold it. The etchant is met in buffered and dilute HF. Clusters and etchants are crossed systematically, so this needn't be a workable etch, and one step's rate isn't a film's etch rate.", "cluster_smiles": "C[Si:1](O)(O)[O:2][Si](O)(O)O", "etchant_smiles": "[F-:3].F", "numbered_atoms": "1 is the centre, 2 leaves it, and 3 or an atom like it attacks. Protons on N, O, S and halogens are free to move, so the names are of the starting forms.", "total_charge": -1, "method": {"search": "A learned potential (OrbMol-v2), with a correction for the solvent that we fitted to DFT, searched at random for the complexes, intermediates and saddles, with protons passing directly or by way of the other molecules. It kept only paths on which the named etchant breaks the named bond, though a water may bind the centre too, and which leave the cluster's other bonds whole. So an attack by another of the molecules, on another bond or on a capping group may be faster. Most of that search ran on a quicker network that we taught to copy the potential, which then refined the lowest. All structures are closed shells, so no path by way of radicals, or of the solid's own electrons and holes, was searched.", "structures_and_vibrations": "B3LYP-D4 in PySCF, in a C-PCM continuum of water with SMD's radii (but at least 2 Å for metals), then converged the lowest candidates, followed each saddle downhill to both its ends by relaxations in short steps, and gave the vibrations, by differences of its forces. Its basis is def2-SVP on H to F, and def2-TZVP on heavier atoms without the main groups' f functions, with diffuse functions on N, chalcogens and halogens. Every structure, vibration and energy here is from DFT or beyond. ", "energies": "Final energies are single points by PySCF, in the def2-TZVPD basis with density fitting, in SMD's continuum of water at 25 °C, with SMD18's radii for Br and I and at least 2 Å for each metal. Elements past Kr have def2's scalar-relativistic core potentials, and there is no other relativity, no spin–orbit coupling and no counterpoise correction. The second continuum is C-PCM, with 1.2 times the van der Waals radii (1.32 Å for H, and at least 2.4 Å for metals) and no surface tensions. The values in a vacuum are on the same structures. There most ions with two or more negative charges don't bind their last electrons, which only the basis holds in. CCSD(T) is a composite estimate of its basis limit in a vacuum, with ωB97M-V's solvation energy added: Hartree–Fock in quadruple zeta, MP2's correlation extrapolated from triple and quadruple zeta (both by PySCF), and Psi4's DLPNO-CCSD(T) less its local MP2 in triple zeta, with its normal cut-offs, but for a tight one on pairs and looser ones on triples. The bases are jun-cc-pV(n+d)Z for H, B to F and Al to Cl, cc-pwCVnZ for the d block, and aug-cc-pwCVnZ less its highest diffuse shell for the heavier p block, with core potentials from Cu on. The d block's outer cores and the heavier p block's d shells are correlated, and other cores are frozen. On 14 small reactions of ours, the local approximation was 0.014 eV (0.6% of their mean size) from canonical CCSD(T) on average, and at most 0.04 eV (3%), and bound every complex a little too weakly.", "charges_and_bond_orders": "Charges, Wiberg's bond orders (both in intrinsic atomic orbitals) and frontier levels are ωB97M-V's in SMD. Atoms are numbered by their lines in that point's own structure, and angles are in degrees.", "free_energies": "A free energy adds to each method's energy the zero-point and thermal terms of a rigid rotor and harmonic oscillator, with Grimme's free-rotor entropy for soft modes, at 1 mol/L. Each state is the lowest arrangement that was found for it, with no symmetry number or entropy of conformers, so values are for one bond. Changes of conformer and of hydrogen bonds, the moves of protons away from an intermediate's centre or within the reactants' and products' complexes, and a metal's uptake of water are all taken to be fast.", "barriers_and_rates": "The barrier is the largest rise in free energy along the path, from the separate reactants, their complex, or any intermediate that is reached before that rise's top. B3LYP-D4, with estimated thermal terms, judges which minima off the path are so reached. But where such a minimum seemed deep enough to raise the barrier, and its way in lay within about 30 kJ/mol of that top, ωB97M-V at 25 °C settles it for all methods. Every method's barrier is along the path that is lowest by ωB97M-V, which needn't be its own lowest. Rates are Eyring's, with no tunnelling or recrossing. The continuum is that of pure water at 25 °C at every temperature, which is a rough stand-in for a hot or concentrated bath, and its own entropy is counted in the energy. Bringing molecules together costs a gas's entropy here, so a barrier from the separate reactants probably grows too fast with temperature, by roughly 15 kJ/mol in 100 K, and these rates give no reliable activation energy."}, "known_errors": "These calculations missed their check against measurements, in every method. On 31 measured rates of molecules in water, ωB97M-V's barriers are 13 kJ/mol (17%) off on average, which is over a hundredfold in rate. It orders 49 of 53 clearly different pairs of molecules' rates rightly, but its differences are about as far off as the measured ones are large. Against 19 etch rates of Si, Ge and their compounds, each taken as one site's barrier, it's 27 kJ/mol (30%) off, and orders only 16 of 21 clear pairs rightly, so it doesn't predict selectivities. Its 22 activation energies are 30 kJ/mol (51%) too low on average. No molecule tested an oxidation, fluoride's attack on Si, or any bond of Si or Ge but Si–O, and nothing tested HfO₂, ZrO₂, a low-k film or any III–V compound but AlN. For Si–O bonds, ωB97M-V's barriers are 13 kJ/mol (19%) too high on average for four methylsiloxanes with H₃O⁺ and OH⁻, but 30 (30%) too low against six etch rates of silica. In our own tests, three new searches in place of the one, with an earlier and less thorough way of following them up, moved 102 barriers by 4 kJ/mol (6%) on average, 13 of them by over 10, and by at most 26. Converging and vibrating the structures again in a triple-zeta basis on every atom moved 21 smaller cases' barriers by 1.2 kJ/mol (1.4%) on average, and by at most 4. The forces leave out the grid's response. Adding it, on a finer grid, moved 34 structures' free energies by 0.3 kJ/mol on average (0.4% of a typical barrier), and by at most 3.", "separate_reactants": {"about": "The zero of every level is the cluster alone at 1 mol/L, and the etchant together with its waters at 1 mol/L, each in the continuum. The etchant's waters are arranged as in a further search, for forms with fewer hydrogen bonds, whose softer vibrations lower the free energy. ", "cluster": {"centre": "Si2", "centre's_charge": 1.86, "centre's_neighbours": [{"atoms": "Si2–O5", "group": "O(Si), which leaves", "length_ang": 1.644, "bond_order": 0.7, "charge": -1.02, "hydrogen_bonds_accepted": 0}, {"atoms": "Si2–C1", "group": "CH₃", "length_ang": 1.836, "bond_order": 0.81, "charge": -0.94, "angle_from_the_leaving_atom": 112}, {"atoms": "Si2–O3", "group": "OH", "length_ang": 1.657, "bond_order": 0.72, "charge": -0.9, "hydrogen_bonds_accepted": 1, "angle_from_the_leaving_atom": 102}, {"atoms": "Si2–O4", "group": "OH", "length_ang": 1.644, "bond_order": 0.77, "charge": -0.91, "hydrogen_bonds_accepted": 0, "angle_from_the_leaving_atom": 110}], "highest_filled_eV": -11.26, "lowest_empty_eV": 0.559}, "etchant_with_its_waters": {"molecules": "HF₂⁻ + 3 H₂O", "highest_filled_eV": -11.33, "imaginary_modes_counted_as_real_per_cm": ["52i"]}}, "mechanism": "associative: the centre takes a new group, and the bond breaks afterwards", "lowest_path_found": [{"point": "the reactants' complex", "molecules": "Si₂CH₈O₆ + HF₂⁻ + 3 H₂O", "free_energy_at_25_C_kJ_per_mol": {"ωB97M-V": 7.0, "PBE0-D3(BJ)": -1.8, "r²SCAN-D4": -10.0, "LC-ωPBE-D3(BJ)": 12.8, "ωB97M-V in C-PCM": 0.4}, "energy_without_thermal_terms_by_ωB97M-V_kJ_per_mol": -83.2, "centre": "Si2", "centre's_charge": 1.84, "centre's_neighbours": [{"atoms": "Si2–O5", "group": "O(Si), which leaves", "length_ang": 1.642, "bond_order": 0.7, "charge": -1.02, "hydrogen_bonds_accepted": 0}, {"atoms": "Si2–C1", "group": "CH₃", "length_ang": 1.841, "bond_order": 0.81, "charge": -0.94, "angle_from_the_leaving_atom": 109}, {"atoms": "Si2–O3", "group": "OH", "length_ang": 1.638, "bond_order": 0.78, "charge": -0.93, "hydrogen_bonds_accepted": 0, "angle_from_the_leaving_atom": 111}, {"atoms": "Si2–O4", "group": "OH", "length_ang": 1.653, "bond_order": 0.73, "charge": -0.91, "hydrogen_bonds_accepted": 1, "angle_from_the_leaving_atom": 108}]}, {"point": "saddle 1", "what": "Between the two ends of its descents, Si2–F10 forms and H29 moves from F11 to O12.", "unstable_mode_per_cm": "149i", "that_mode_mostly_changes": ["Si2–F10"], "free_energy_at_25_C_kJ_per_mol": {"ωB97M-V": 54.7, "PBE0-D3(BJ)": 52.5, "r²SCAN-D4": 39.5, "LC-ωPBE-D3(BJ)": 61.0, "ωB97M-V in C-PCM": 52.1}, "energy_without_thermal_terms_by_ωB97M-V_kJ_per_mol": -33.9, "centre": "Si2", "centre's_charge": 1.81, "centre's_neighbours": [{"atoms": "Si2–O5", "group": "O(Si), which leaves", "length_ang": 1.652, "bond_order": 0.7, "charge": -1.02, "hydrogen_bonds_accepted": 0}, {"atoms": "Si2–C1", "group": "CH₃", "length_ang": 1.859, "bond_order": 0.8, "charge": -0.91, "angle_from_the_leaving_atom": 119}, {"atoms": "Si2–O3", "group": "OH", "length_ang": 1.726, "bond_order": 0.6, "charge": -0.89, "hydrogen_bonds_accepted": 1, "angle_from_the_leaving_atom": 93}, {"atoms": "Si2–O4", "group": "OH", "length_ang": 1.68, "bond_order": 0.7, "charge": -0.88, "hydrogen_bonds_accepted": 1, "angle_from_the_leaving_atom": 117}, {"atoms": "Si2–F10", "group": "F", "length_ang": 2.135, "bond_order": 0.24, "charge": -0.67, "hydrogen_bonds_accepted": 2, "angle_from_the_leaving_atom": 85}], "other_changing_bonds": [{"atoms": "F11–H29", "length_ang": 1.147, "bond_order": 0.4}, {"atoms": "O12–H29", "length_ang": 1.201, "bond_order": 0.43}], "other_imaginary_modes_counted_as_real_per_cm": ["6i"]}, {"point": "intermediate 1", "what": "an adduct", "molecules": "Si₂CH₈O₆F⁻ + HF + 3 H₂O", "free_energy_at_25_C_kJ_per_mol": {"ωB97M-V": 50.1, "PBE0-D3(BJ)": 52.6, "r²SCAN-D4": 41.8, "LC-ωPBE-D3(BJ)": 60.6, "ωB97M-V in C-PCM": 42.0}, "energy_without_thermal_terms_by_ωB97M-V_kJ_per_mol": -44.0, "centre": "Si2", "centre's_charge": 1.82, "centre's_neighbours": [{"atoms": "Si2–O5", "group": "O(Si), which leaves", "length_ang": 1.85, "bond_order": 0.43, "charge": -0.97, "hydrogen_bonds_accepted": 1}, {"atoms": "Si2–C1", "group": "CH₃", "length_ang": 1.87, "bond_order": 0.77, "charge": -0.93, "angle_from_the_leaving_atom": 92}, {"atoms": "Si2–O3", "group": "OH", "length_ang": 1.689, "bond_order": 0.69, "charge": -0.89, "hydrogen_bonds_accepted": 1, "angle_from_the_leaving_atom": 88}, {"atoms": "Si2–O4", "group": "OH", "length_ang": 1.695, "bond_order": 0.68, "charge": -0.88, "hydrogen_bonds_accepted": 1, "angle_from_the_leaving_atom": 87}, {"atoms": "Si2–F11", "group": "F", "length_ang": 1.753, "bond_order": 0.47, "charge": -0.67, "hydrogen_bonds_accepted": 0, "angle_from_the_leaving_atom": 174}]}, {"point": "saddle 2", "what": "Between the two ends of its descents, H19 moves from F10 to O5.", "unstable_mode_per_cm": "219i", "that_mode_mostly_changes": ["F10–H19", "O5–H19"], "free_energy_at_25_C_kJ_per_mol": {"ωB97M-V": 51.6, "PBE0-D3(BJ)": 52.1, "r²SCAN-D4": 39.4, "LC-ωPBE-D3(BJ)": 59.6, "ωB97M-V in C-PCM": 47.2}, "energy_without_thermal_terms_by_ωB97M-V_kJ_per_mol": -35.8, "centre": "Si2", "centre's_charge": 1.83, "centre's_neighbours": [{"atoms": "Si2–O5", "group": "OH(Si), which leaves", "length_ang": 1.91, "bond_order": 0.39, "charge": -0.93, "hydrogen_bonds_accepted": 0}, {"atoms": "Si2–C1", "group": "CH₃", "length_ang": 1.866, "bond_order": 0.78, "charge": -0.93, "angle_from_the_leaving_atom": 91}, {"atoms": "Si2–O3", "group": "OH", "length_ang": 1.684, "bond_order": 0.69, "charge": -0.87, "hydrogen_bonds_accepted": 1, "angle_from_the_leaving_atom": 88}, {"atoms": "Si2–O4", "group": "OH", "length_ang": 1.691, "bond_order": 0.69, "charge": -0.87, "hydrogen_bonds_accepted": 1, "angle_from_the_leaving_atom": 85}, {"atoms": "Si2–F11", "group": "F", "length_ang": 1.735, "bond_order": 0.49, "charge": -0.66, "hydrogen_bonds_accepted": 0, "angle_from_the_leaving_atom": 174}], "other_changing_bonds": [{"atoms": "O5–H19", "length_ang": 1.192, "bond_order": 0.43}, {"atoms": "F10–H19", "length_ang": 1.163, "bond_order": 0.39}]}, {"point": "intermediate 2", "what": "an adduct", "molecules": "Si₂CH₉O₆F + F⁻ + 3 H₂O", "free_energy_at_25_C_kJ_per_mol": {"ωB97M-V": 50.4, "PBE0-D3(BJ)": 50.2, "r²SCAN-D4": 38.7, "LC-ωPBE-D3(BJ)": 59.1, "ωB97M-V in C-PCM": 43.5}, "energy_without_thermal_terms_by_ωB97M-V_kJ_per_mol": -44.2, "centre": "Si2", "centre's_charge": 1.84, "centre's_neighbours": [{"atoms": "Si2–O5", "group": "OH(Si), which leaves", "length_ang": 2.019, "bond_order": 0.32, "charge": -0.88, "hydrogen_bonds_accepted": 0}, {"atoms": "Si2–C1", "group": "CH₃", "length_ang": 1.858, "bond_order": 0.79, "charge": -0.93, "angle_from_the_leaving_atom": 88}, {"atoms": "Si2–O3", "group": "OH", "length_ang": 1.679, "bond_order": 0.7, "charge": -0.88, "hydrogen_bonds_accepted": 1, "angle_from_the_leaving_atom": 84}, {"atoms": "Si2–O4", "group": "OH", "length_ang": 1.678, "bond_order": 0.7, "charge": -0.87, "hydrogen_bonds_accepted": 1, "angle_from_the_leaving_atom": 84}, {"atoms": "Si2–F11", "group": "F", "length_ang": 1.708, "bond_order": 0.51, "charge": -0.65, "hydrogen_bonds_accepted": 0, "angle_from_the_leaving_atom": 175}]}, {"point": "saddle 3", "what": "Between the two ends of its descents, Si2–O5 breaks.", "unstable_mode_per_cm": "102i", "that_mode_mostly_changes": ["Si2–O5"], "free_energy_at_25_C_kJ_per_mol": {"ωB97M-V": 53.2, "PBE0-D3(BJ)": 54.2, "r²SCAN-D4": 43.1, "LC-ωPBE-D3(BJ)": 63.8, "ωB97M-V in C-PCM": 47.2}, "energy_without_thermal_terms_by_ωB97M-V_kJ_per_mol": -41.7, "centre": "Si2", "centre's_charge": 1.86, "centre's_neighbours": [{"atoms": "Si2–O5", "group": "OH(Si), which leaves", "length_ang": 2.245, "bond_order": 0.21, "charge": -0.89, "hydrogen_bonds_accepted": 0}, {"atoms": "Si2–C1", "group": "CH₃", "length_ang": 1.849, "bond_order": 0.81, "charge": -0.93, "angle_from_the_leaving_atom": 84}, {"atoms": "Si2–O3", "group": "OH", "length_ang": 1.668, "bond_order": 0.71, "charge": -0.88, "hydrogen_bonds_accepted": 1, "angle_from_the_leaving_atom": 81}, {"atoms": "Si2–O4", "group": "OH", "length_ang": 1.665, "bond_order": 0.72, "charge": -0.87, "hydrogen_bonds_accepted": 1, "angle_from_the_leaving_atom": 82}, {"atoms": "Si2–F11", "group": "F", "length_ang": 1.676, "bond_order": 0.55, "charge": -0.63, "hydrogen_bonds_accepted": 0, "angle_from_the_leaving_atom": 176}]}, {"point": "the products' complex", "molecules": "SiCH₅O₂F + SiH₄O₄ + F⁻ + 3 H₂O", "free_energy_at_25_C_kJ_per_mol": {"ωB97M-V": 11.9, "PBE0-D3(BJ)": 5.0, "r²SCAN-D4": -5.5, "LC-ωPBE-D3(BJ)": 20.3, "ωB97M-V in C-PCM": 9.1}, "energy_without_thermal_terms_by_ωB97M-V_kJ_per_mol": -85.8, "centre": "Si2", "centre's_charge": 1.88, "centre's_neighbours": [{"atoms": "Si2–O5", "group": "OH(Si), which leaves", "length_ang": 3.738, "bond_order": 0, "charge": -0.91, "hydrogen_bonds_accepted": 1}, {"atoms": "Si2–C1", "group": "CH₃", "length_ang": 1.834, "bond_order": 0.82, "charge": -0.94}, {"atoms": "Si2–O3", "group": "OH", "length_ang": 1.639, "bond_order": 0.76, "charge": -0.91, "hydrogen_bonds_accepted": 1}, {"atoms": "Si2–O4", "group": "OH", "length_ang": 1.627, "bond_order": 0.8, "charge": -0.93, "hydrogen_bonds_accepted": 1}, {"atoms": "Si2–F10", "group": "F", "length_ang": 1.631, "bond_order": 0.61, "charge": -0.59, "hydrogen_bonds_accepted": 0}], "imaginary_modes_counted_as_real_per_cm": ["39i"]}], "barrier": {"at_25_C_kJ_per_mol": {"ωB97M-V": 54.7, "PBE0-D3(BJ)": 56.0, "r²SCAN-D4": 53.1, "LC-ωPBE-D3(BJ)": 63.8, "ωB97M-V in C-PCM": 52.1}, "range_over_the_methods_kJ_per_mol": 11.7, "that_range_as_percent_of_ωB97M-V's_barrier": 21, "by_ωB97M-V_it_runs": "from the separate reactants to saddle 1", "its_parts_by_ωB97M-V_kJ_per_mol": {"energy_in_a_vacuum": -103.1, "the_continuum": 69.2, "zero_point_energy": 18.1, "thermal_enthalpy": -11.8, "minus_T_times_entropy": 82.2}, "the_same_rise_by_the_structures'_B3LYP-D4_kJ_per_mol": 51.9}, "rates": [{"celsius": 25, "barrier_by_ωB97M-V_kJ_per_mol": 54.7, "log10_of_the_rate_per_second_with_1_mol_per_L_of_etchant": {"ωB97M-V": 3.2, "PBE0-D3(BJ)": 3.0, "r²SCAN-D4": 3.5, "LC-ωPBE-D3(BJ)": 1.6, "ωB97M-V in C-PCM": 3.7}, "log10_of_the_dilute_rate_constant_from_the_separate_reactants_by_ωB97M-V_L_per_mol_s": 3.2}, {"celsius": 80, "barrier_by_ωB97M-V_kJ_per_mol": 69.1, "log10_of_the_rate_per_second_with_1_mol_per_L_of_etchant": {"ωB97M-V": 2.7, "PBE0-D3(BJ)": 2.7, "r²SCAN-D4": 4.4, "LC-ωPBE-D3(BJ)": 1.3, "ωB97M-V in C-PCM": 3.0}}], "another_path": {"mechanism": "associative: the centre takes a new group, and the bond breaks afterwards", "points": ["the reactants' complex", "saddle 1", "intermediate 1", {"point": "saddle 4", "what": "Between the two ends of its descents, Si2–O5 breaks and H19 moves from F10 to O5.", "unstable_mode_per_cm": "87i", "that_mode_mostly_changes": ["Si2–O5"], "free_energy_at_25_C_kJ_per_mol": {"ωB97M-V": 63.3, "PBE0-D3(BJ)": 65.9, "r²SCAN-D4": 54.9, "LC-ωPBE-D3(BJ)": 74.5, "ωB97M-V in C-PCM": 55.0}, "energy_without_thermal_terms_by_ωB97M-V_kJ_per_mol": -28.1, "centre": "Si2", "centre's_charge": 1.87, "centre's_neighbours": [{"atoms": "Si2–O5", "group": "OH(Si), which leaves", "length_ang": 2.377, "bond_order": 0.16, "charge": -0.92, "hydrogen_bonds_accepted": 0}, {"atoms": "Si2–C1", "group": "CH₃", "length_ang": 1.847, "bond_order": 0.81, "charge": -0.93, "angle_from_the_leaving_atom": 82}, {"atoms": "Si2–O3", "group": "OH", "length_ang": 1.656, "bond_order": 0.73, "charge": -0.89, "hydrogen_bonds_accepted": 1, "angle_from_the_leaving_atom": 79}, {"atoms": "Si2–O4", "group": "OH", "length_ang": 1.663, "bond_order": 0.72, "charge": -0.88, "hydrogen_bonds_accepted": 1, "angle_from_the_leaving_atom": 79}, {"atoms": "Si2–F11", "group": "F", "length_ang": 1.663, "bond_order": 0.57, "charge": -0.62, "hydrogen_bonds_accepted": 0, "angle_from_the_leaving_atom": 175}], "other_changing_bonds": [{"atoms": "O5–H19", "length_ang": 1.037, "bond_order": 0.62}, {"atoms": "F10–H19", "length_ang": 1.417, "bond_order": 0.21}]}, "the products' complex"], "barrier_at_25_C_kJ_per_mol": {"ωB97M-V": 63.3, "PBE0-D3(BJ)": 67.7, "r²SCAN-D4": 64.9, "LC-ωPBE-D3(BJ)": 74.5, "ωB97M-V in C-PCM": 55.0}}, "net_reaction": {"about": "That bond's reaction with the neutral reagent, between separate molecules in the continuum with no explicit water, each at 1 mol/L but for water, which is pure. Against eight measured equilibria, ωB97M-V's net reactions are 28 kJ/mol (109%) too favourable for the four in which HF replaces a borate's OH, and 6 (47%) off on average for the rest. Against the NBS tables (Wagman et al., J. Phys. Chem. Ref. Data 11, Suppl. 2, 1982), ωB97M-V in SMD hydrates a lone HF 14 kJ/mol (43%) too weakly, and a water 4 kJ/mol (16%) too strongly, which by itself makes the side with HF too high.", "smiles": "C[Si](O)(O)O[Si](O)(O)O + F >> C[Si](O)(O)F + O[Si](O)(O)O", "free_energy_at_25_C_kJ_per_mol": {"ωB97M-V": -35.1, "PBE0-D3(BJ)": -32.9, "r²SCAN-D4": -37.4, "LC-ωPBE-D3(BJ)": -32.6, "CCSD(T)": -33.5, "ωB97M-V in C-PCM": -30.2}, "energy_without_thermal_terms_by_ωB97M-V_kJ_per_mol": -24.3}, "starts_in_the_search": 9989, "series": ["Si–OSi(OH)₃, with OH or CH₃ on the centre, in which what changes is the number of CH₃ groups on the centre", "Si(CH₃)(OH)₂–OSi(OH)₃ with each etchant"], "structures_ang": {"the separate cluster": ["C 2.202 -0.424 -1.219", "Si 0.747 -0.861 -0.187", "O -0.533 -1.465 -1.049", "O 1.252 -1.930 0.954", "O 0.080 0.462 0.525", "Si -1.331 1.271 0.646", "O -1.255 2.757 -0.022", "O -1.730 1.491 2.215", "O -2.477 0.441 -0.173", "H 3.002 0.012 -0.599", "H 1.919 0.311 -1.988", "H 2.605 -1.317 -1.722", "H -0.440 -2.293 -1.544", "H 0.608 -2.295 1.581", "H -0.762 3.458 0.430", "H -1.741 0.724 2.807", "H -2.147 -0.343 -0.656"], "the reactants' complex": ["C 1.868 3.068 -0.346", "Si 1.270 1.346 -0.088", "O 2.513 0.317 -0.365", "O 0.735 1.076 1.453", "O 0.026 1.046 -1.118", "Si -1.292 0.223 -1.583", "O -2.146 1.280 -2.493", "O -2.189 -0.214 -0.282", "O -0.899 -1.069 -2.497", "F 0.288 -3.075 -1.236", "F 2.131 -2.330 -0.108", "O 0.828 -1.600 2.246", "O -1.890 1.567 1.819", "O -1.417 -2.466 0.880", "H 1.058 3.788 -0.150", "H 2.213 3.211 -1.383", "H 2.705 3.298 0.332", "H 2.375 -0.656 -0.285", "H -0.207 1.317 1.665", "H -2.996 0.995 -2.857", "H -1.947 -1.076 0.177", "H -0.445 -1.836 -2.068", "H 1.230 -2.708 -0.679", "H 1.400 -1.956 1.536", "H 0.808 -0.635 2.055", "H -2.245 1.203 2.645", "H -2.156 0.927 1.118", "H -0.933 -2.881 0.137", "H -0.687 -2.161 1.475"], "saddle 1": ["C -0.314 -1.063 -2.624", "Si 0.251 -0.077 -1.153", "O -0.040 1.548 -1.659", "O 1.897 0.135 -0.888", "O -0.753 0.060 0.152", "Si -1.013 -0.569 1.631", "O 0.413 -1.167 2.208", "O -2.166 -1.732 1.585", "O -1.568 0.565 2.652", "F 0.739 -1.984 -0.328", "F -1.304 3.065 1.952", "O 0.325 3.298 0.277", "O -1.245 -3.655 -0.128", "O 2.533 2.006 1.034", "H -1.175 -1.691 -2.348", "H 0.483 -1.735 -2.978", "H -0.619 -0.410 -3.456", "H 0.406 1.816 -2.476", "H 2.313 -0.701 -0.623", "H 0.873 -1.639 1.481", "H -1.956 -2.503 1.000", "H -1.456 1.521 2.405", "H 2.410 1.579 1.896", "H 0.117 2.683 -0.494", "H 1.176 2.923 0.648", "H -0.449 -3.083 -0.302", "H -1.739 -3.657 -0.962", "H 2.377 1.290 0.371", "H -0.517 3.177 1.125"], "intermediate 1": ["C -3.187 0.373 -0.122", "Si -1.858 -0.109 1.103", "O -1.372 0.992 2.288", "O -1.071 -1.603 0.953", "O -0.531 0.587 0.017", "Si 0.641 1.687 0.344", "O 0.027 3.050 1.025", "O 1.773 1.030 1.324", "O 1.307 2.229 -1.051", "F -0.468 -0.472 -2.129", "F -2.982 -0.831 2.238", "O 2.146 0.057 -2.550", "O 1.652 -1.636 1.345", "O 3.082 -2.033 -0.985", "H -2.994 -0.089 -1.103", "H -3.167 1.464 -0.277", "H -4.197 0.086 0.203", "H -1.860 0.902 3.118", "H -0.508 -0.013 -1.193", "H -0.595 2.812 1.737", "H 1.777 0.032 1.384", "H 1.738 1.556 -1.627", "H -1.514 -2.306 1.450", "H 1.207 -0.218 -2.638", "H 2.479 0.168 -3.454", "H 2.111 -1.853 0.500", "H 0.685 -1.708 1.157", "H 2.801 -1.307 -1.590", "H 2.877 -2.850 -1.465"], "saddle 2": ["C -2.622 -0.830 -1.023", "Si -2.022 0.049 0.509", "O -2.120 1.728 0.593", "O -1.233 -0.797 1.742", "O -0.282 0.271 -0.245", "Si 0.897 1.434 -0.244", "O 0.249 2.829 0.296", "O 2.137 0.941 0.712", "O 1.487 1.672 -1.741", "F 0.534 -1.754 -1.129", "F -3.531 -0.116 1.349", "O 3.035 -1.738 0.097", "O 1.976 -0.611 -3.117", "O 1.054 0.020 2.982", "H -2.438 -1.913 -0.925", "H -2.111 -0.487 -1.933", "H -3.706 -0.691 -1.149", "H -2.922 2.053 1.028", "H 0.104 -0.768 -0.684", "H -0.717 2.710 0.478", "H 1.844 0.648 1.619", "H 1.747 0.880 -2.282", "H -1.849 -1.136 2.408", "H 2.181 -1.942 -0.333", "H 2.928 -0.795 0.329", "H 1.478 -1.180 -2.487", "H 2.898 -0.902 -3.039", "H 0.202 -0.290 2.583", "H 0.804 0.718 3.606"], "intermediate 2": ["C -2.077 -1.288 -1.191", "Si -2.182 0.077 0.065", "O -2.475 1.656 -0.428", "O -1.619 -0.148 1.629", "O -0.257 0.516 -0.356", "Si 0.680 1.858 -0.015", "O -0.349 3.042 0.430", "O 1.750 1.497 1.155", "O 1.498 2.341 -1.338", "F 1.223 -1.244 -1.154", "F -3.808 -0.180 0.521", "O 3.034 0.303 -2.232", "O 2.008 -2.451 1.022", "O 0.902 -0.530 2.654", "H -1.397 -2.079 -0.840", "H -1.681 -0.916 -2.148", "H -3.065 -1.738 -1.368", "H -3.395 1.934 -0.305", "H 0.318 -0.292 -0.706", "H -1.274 2.833 0.159", "H 1.488 0.773 1.795", "H 2.151 1.686 -1.705", "H -2.321 -0.362 2.262", "H 3.869 0.203 -1.750", "H 2.423 -0.379 -1.844", "H 1.714 -2.048 0.161", "H 1.582 -3.320 1.056", "H 1.288 -1.283 2.142", "H -0.027 -0.463 2.331"], "saddle 3": ["C -2.188 -1.289 -1.027", "Si -2.348 0.169 0.099", "O -2.450 1.699 -0.558", "O -1.730 0.091 1.644", "O -0.182 0.478 -0.405", "Si 0.792 1.790 -0.142", "O -0.206 3.063 0.093", "O 1.764 1.529 1.142", "O 1.734 2.115 -1.436", "F 1.226 -1.474 -1.035", "F -3.961 0.045 0.538", "O 3.207 -0.093 -1.991", "O 1.729 -2.534 1.275", "O 0.771 -0.387 2.713", "H -1.467 -2.014 -0.623", "H -1.830 -0.979 -2.020", "H -3.160 -1.791 -1.143", "H -3.329 2.105 -0.487", "H 0.327 -0.373 -0.665", "H -1.137 2.838 -0.136", "H 1.443 0.853 1.805", "H 2.359 1.391 -1.703", "H -2.406 0.013 2.334", "H 2.489 -0.712 -1.676", "H 3.302 -0.270 -2.938", "H 1.578 -2.157 0.363", "H 2.690 -2.626 1.357", "H 1.127 -1.191 2.260", "H -0.143 -0.290 2.362"], "the products' complex": ["C -1.802 -3.219 -0.458", "Si -1.574 -1.400 -0.414", "O -0.984 -0.962 1.051", "O -0.653 -0.900 -1.659", "O -0.197 1.613 1.318", "Si 1.396 1.901 1.013", "O 1.812 3.449 1.364", "O 2.273 0.913 1.962", "O 1.731 1.670 -0.567", "F -3.021 -0.662 -0.565", "F -0.246 1.529 -2.159", "O -1.915 2.571 -0.469", "O 2.159 -1.100 -1.224", "O 1.760 -1.694 1.466", "H -0.827 -3.724 -0.368", "H -2.442 -3.553 0.373", "H -2.266 -3.532 -1.406", "H -0.728 -0.015 1.207", "H -0.524 0.084 -1.877", "H 1.697 3.759 2.275", "H 2.127 -0.067 1.856", "H 0.966 1.660 -1.226", "H 1.992 -1.625 0.508", "H -1.367 2.203 -1.217", "H -2.717 2.026 -0.450", "H 2.228 -0.141 -1.036", "H -0.880 2.041 0.722", "H 0.783 -1.631 1.460", "H 1.218 -1.195 -1.479"], "saddle 4": ["C -3.190 0.328 -0.083", "Si -2.090 -0.253 1.282", "O -1.395 0.900 2.245", "O -1.184 -1.625 1.029", "O -0.402 0.589 -0.163", "Si 0.719 1.703 0.255", "O 0.008 3.026 0.922", "O 1.774 1.051 1.321", "O 1.488 2.296 -1.064", "F -0.309 -0.458 -2.379", "F -3.173 -0.887 2.374", "O 2.144 0.091 -2.551", "O 1.591 -1.614 1.369", "O 3.002 -1.985 -0.967", "H -2.933 -0.167 -1.031", "H -3.080 1.413 -0.230", "H -4.243 0.110 0.152", "H -1.648 0.878 3.180", "H -0.392 0.144 -1.099", "H -0.617 2.770 1.623", "H 1.751 0.056 1.399", "H 1.861 1.611 -1.671", "H -1.518 -2.416 1.482", "H 1.165 -0.164 -2.604", "H 2.466 0.153 -3.463", "H 2.041 -1.822 0.515", "H 0.627 -1.674 1.188", "H 2.741 -1.254 -1.581", "H 2.796 -2.801 -1.449"]}, "run_times": ["search by a learned potential (OrbMol-v2) plus a model of solvation (29 atoms): 977 s on 32 vCPUs (AMD EPYC).", "convergence of saddles, with the descents to their ends, by B3LYP-D4 in C-PCM water, in PySCF, 4 runs (29 atoms): 742 to 2,533 s each on 16 vCPUs (AMD EPYC).", "relaxation of the lowest candidates by B3LYP-D4 in C-PCM water, in PySCF, 6 runs (29 atoms): 70 to 659 s each on 16 vCPUs (AMD EPYC, Intel Xeon).", "vibrations by B3LYP-D4 in C-PCM water, in PySCF, 10 runs (29 atoms): 559 to 833 s each on 32 vCPUs (AMD EPYC, Intel Xeon).", "def2-TZVPD single points in PySCF, in four functionals in SMD water, and in ωB97M-V also in C-PCM and a vacuum, 11 runs (29 atoms): 587 to 1,023 s each on 8 vCPUs (AMD EPYC, Intel Xeon).", "search by a learned potential (OrbMol-v2) plus a model of solvation, 2 runs (12 to 17 atoms): 170 to 333 s each on 16 vCPUs (AMD EPYC, Intel Xeon).", "relaxation of the lowest candidates by B3LYP-D4 in C-PCM water, in PySCF (17 atoms): 182 s on 8 vCPUs (AMD EPYC).", "vibrations by B3LYP-D4 in C-PCM water, in PySCF (17 atoms): 207 s on 16 vCPUs (AMD EPYC).", "relaxation of the lowest candidates by B3LYP-D4 in C-PCM water, in PySCF, 4 runs (2 to 12 atoms): 12 to 105 s each on 4 vCPUs (AMD EPYC).", "vibrations by B3LYP-D4 in C-PCM water, in PySCF, 4 runs (2 to 12 atoms): 7 to 189 s each on 4 vCPUs (AMD EPYC, Intel Xeon).", "search by a learned potential (OrbMol-v2) plus a model of solvation, 3 runs (2 to 10 atoms): 11 to 208 s each on 4 vCPUs (AMD EPYC).", "def2-TZVPD single points in PySCF, in four functionals in SMD water, and in ωB97M-V also in C-PCM and a vacuum, 5 runs (2 to 17 atoms): 11 to 350 s each on 4 vCPUs (AMD EPYC, Intel Xeon)."]}